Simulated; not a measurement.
{"formula": "TiTaV2O6", "space_group": "P1", "property": "spontaneous polarisation and its reversal", "method": {"name": "r²SCAN+U (U = 1.4 eV on Ti and 1 eV on V), by the Berry phase along a path from a relaxed non-polar structure, at 0 K", "program": "The DFT code, with our own scripts for that structure, the path, the branch and the barrier", "known_error": "In our tests on 22 ferroelectric phases, the polarisation at 0 K was typically 28% from the one measured at finite temperature and usually too high, by half or more in all five with barriers under 5 meV per atom. At worst it was 6.6 times the measured one in SrBi₂Ta₂O₉ and 3.5 times in Sn₂P₂S₆, or 1.9 and 2.3 times other published values, which we took up only after seeing those misses. No measurement tests the barrier or the field."}, "notes": ["The polarisation by this route is the change from the reference, a non-polar structure halfway to the reversed crystal, on the one branch that the Berry phase follows over 10 points of a path from there to the crystal, which are interpolated and not relaxed. It is the charge that this route carries, and one that moves other atoms, or turns whole molecules, can give another size or the opposite sign.", "The components add as vectors along the cell's oblique axes, and so aren't projections.", "The shifts of the crystal's sites run from the reference to the crystal, and are measured from the mean of the O atoms.", "References were sought only in the cell of the crystal's magnetic order. An antipolar order that needs a larger cell wasn't tried, and could lie far lower, even below the crystal.", "The values leave out spin–orbit coupling.", "The remaining notes are on the crystal's structure and ground state.", "In our tests on oxides, the gap in r²SCAN with a U missed measured ones by 0.5 eV on average, and was about as often too wide as too narrow.", "r²SCAN+U can choose the wrong magnetic order, or give one to a crystal that really has none.", "With a U, an order of the d orbitals can distort a crystal far more than it really does."], "caution": "Some of these results are doubtful; see the notes after them.", "structure": {"cell": {"a": 5.17, "b": 5.182, "c": 5.594, "alpha": 89.44, "beta": 62.53, "gamma": 60.09}, "sites": [["Ti", "1a", 0, 0, 0], ["Ta", "1a", 0.9937, 0.4996, 0.4954], ["V", "1a", 0.3836, 0.3073, 0.9068], ["V", "1a", 0.388, 0.8087, 0.4067], ["O", "1a", 0.1645, 0.6049, 0.699], ["O", "1a", 0.171, 0.7216, 0.2022], ["O", "1a", 0.4913, 0.122, 0.2115], ["O", "1a", 0.5226, 0.8819, 0.6952], ["O", "1a", 0.8875, 0.3962, 0.2108], ["O", "1a", 0.8929, 0.2248, 0.7027]], "relaxed_in": "r²SCAN+U (U = 1.4 eV on Ti and 1 eV on V)", "starting_structure": "a calculated one from the Alexandria database"}, "values": {"spontaneous_polarisation_μC_per_cm2": null, "switching_barrier_upper_bound_meV_per_atom": 260, "polar_well_depth_upper_bound_meV_per_atom": null, "ideal_switching_field_upper_bound_MV_per_cm": null, "polarisation_by_this_route_μC_per_cm2": 86.3, "its_components_along_the_axes_μC_per_cm2": {"a": -58.2, "b": 22.1, "c": 101}, "quanta_between_branches_μC_per_cm2": {"a": 75.0, "b": 75.2, "c": 81.2}, "shifts_along_the_polarisation_Å": {"Ti": 0.22, "Ta": 0.2, "V1": 0.1, "V2": 1.83, "O1": -0.05, "O2": 0.09, "O3": 0.08, "O4": -0.09, "O5": 0.05, "O6": -0.09}, "reference_band_gap_eV": 1.01, "reference_energy_above_the_crystal_meV_per_atom": null, "reference_structure": {"space_group": "P-1", "cell": {"a": 5.205, "b": 5.23, "c": 5.615, "alpha": 90.97, "beta": 116.57, "gamma": 119.57}, "sites": [["Ti", "1a", 0, 0, 0], ["Ta", "1g", 0, 0.5, 0.5], ["V", "2i", 0.3876, 0.6956, 0.0677], ["O", "2i", 0.1078, 0.3812, 0.2289], ["O", "2i", 0.1481, 0.2761, 0.7581], ["O", "2i", 0.4838, 0.8711, 0.7552]]}}, "ground_state": {"method": "r²SCAN+U", "program": "dft", "energy_above_hull_meV_per_atom": 22, "magnetic_order": "antiferromagnetic"}, "notes_on_the_results": {"notes": ["The polarisation is given as this route's and not as the crystal's, since the crystal nearly has a centre of symmetry but for the order of its elements. The route takes ions to other sites, and the crystal's own distortion may give far less.", "Relaxed with its symmetry held, the reference came out 65.2 meV per atom above the crystal. It is given with its own axes, origin and order of sites.", "The path has a hump, 44% of the way from the crystal to the reference. It may be far smaller or absent on a better path, and another route could be easier. Without the hump, the barrier would be the reference's own height.", "The ideal field, which is too unsure to be given as a value, came out as at most 228 MV/cm, from the path's steepest slope of the energy against the polarisation, with the whole crystal turning over at once. Real crystals switch at far lower fields, by moving the walls between domains, if they don't break down first.", "The path has a gap at every point that was calculated.", "With a U this crystal's electrons have several states, which weren't searched again in the reference. That could therefore lie lower, so its energy, the well's depth and the field aren't given as values. Where a reference slides back into the crystal, it is relaxed again from a symmetric filling of the orbitals, which can leave it tens of meV per atom too high.", "The remaining notes are on the crystal's structure and ground state.", "The crystal's relaxation began in space group R3 with 10 atoms in the primitive cell, and didn't keep that symmetry.", "The lowest calculated mixture of competing phases rests on the fitted energy of V, with which that metal's compounds are usually off by 0.1 eV for each of its atoms, and seldom by over 0.3. Alloys and other metal-rich compounds of V are left out in r²SCAN+U, and one of them might lower the mixture."]}, "run_times": {"this_property": ["r²SCAN+U relaxation, 2 runs (20 atoms, 48 k-points, spin-polarised): 37 s (15 steps) and 66 s (13 steps) on 16 vCPUs (AMD EPYC).", "r²SCAN+U single point, 2 runs (20 atoms, 168 k-points, spin-polarised): 26 to 32 s each on 16 vCPUs (AMD EPYC).", "r²SCAN+U single point with band energies, 2 runs (20 atoms, 168 k-points, spin-polarised): 49 s (bands at 14 k-points) and 71 s (bands at 155 k-points) on 16 vCPUs (AMD EPYC).", "r²SCAN+U single point with Berry-phase polarisation, 12 runs (20 atoms, 100 k-points, spin-polarised): 25 to 33 s each on 16 vCPUs (AMD EPYC), summing to 5.5 min.", "Together these used 2.7 vCPU-hours."]}}